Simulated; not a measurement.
{"formula": "CaGa4", "space_group": "C2/m", "property": "surface energy and work function", "of": {"face": "(0 0 1)", "terminations": ["Ca, with Ga at 1.22 Å beneath it as cut", "Ga, with 2 Ga at 1.43 Å beneath it as cut"]}, "method": {"name": "r²SCAN on a slab", "program": "dft", "known_error": "In our r²SCAN tests, work functions were 0.2 eV too low on average and up to 0.7 (37 faces of 16 crystals), and five elements' mean surface energies within 21% of measurement; compounds' are untested."}, "notes": ["The surface stress is rough: in our test on one face of a metal, it went from 0.8 to 1.9 N/m with the mesh and the thickness.", "The cut breaks 42.7 Ca–Ga (3.22 to 3.50 Å) and 5.3 Ga–Ga (2.46 Å) bonds per nm², for the two new faces together.", "The slab's two sides differ, so its energy and stress are their means, and any pair of numbers is in the order of the terminations.", "The slab is bare and stoichiometric. A learned potential (PET-OMat) chose its cut and starting positions, from which r²SCAN relaxed it, with its middle held. A reconstruction may have been missed, and no other thickness was tried."], "structure": {"cell": {"a": 6.146, "b": 6.092, "c": 6.07, "beta": 119.13}, "sites": [["Ca", "2a", 0, 0, 0], ["Ga", "4h", 0, 0.2313, 0.5], ["Ga", "4i", 0.4049, 0, 0.7689]], "relaxed_in": "r²SCAN", "starting_structure": "a calculated one from the Materials Project", "slab": {"atoms": 15, "thickness_A": 15.9, "surface_cell": {"a": 4.33, "b": 4.33, "gamma": 90.5}}}, "values": {"mean_surface_energy_J_per_m2": 0.95, "work_function_eV": [2.6, 4.08], "mean_tensile_surface_stress_averaged_over_directions_N_per_m": -0.3, "outer_atoms_move_out_from_slab_middle_A": [{"Ca": -0.4}, {"Ga": -0.2}]}, "ground_state": {"method": "r²SCAN", "program": "dft", "energy_above_hull_meV_per_atom": 0, "magnetic_order": "none"}, "notes_on_the_results": {"notes": ["Another cut of this face gives 0.94 J/m²."]}, "run_times": {"this_property": ["The learned potential PET-OMat, first guess at the structure, which DFT may not use (5 atoms): 12 s on 4 vCPUs (Intel Xeon).", "The learned potential PET-OMat, screening and relaxations of candidate slabs, 3 runs (at most 112 atoms): from 34 s (1 face) to 3.4 min (12 faces) on 16 vCPUs, summing to 4.8 min.", "r²SCAN relaxation in a fixed cell, 5 runs (cell with vacuum): from 32 s (30 atoms, 36 k-points, 4 steps) to 94 s (40 atoms, 36 k-points, 4 steps) on 16 vCPUs (AMD EPYC), summing to 4.5 min.", "r²SCAN single point, 10 runs: from 17 s (5 atoms, 13×13×13 k-mesh) to 1.7 min (30 atoms, 91 k-points, cell with vacuum) on 16 vCPUs (AMD EPYC), summing to 8.2 min.", "Together these used 4.7 vCPU-hours.", "These runs were for 5 cuts of its faces together."]}}